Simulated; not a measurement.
{"formula": "DyAgPb", "space_group": "P6_3mc", "property": "band gap", "method": {"name": "HSE06, without phonons or spin–orbit coupling", "program": "our DFT code", "known_error": "In our tests HSE06 closed several narrow gaps, of up to 0.3 eV, and an optical one of 0.75 eV. A zero can also be false where the real crystal has a lower symmetry."}, "notes": ["The remaining notes are on the crystal's structure and ground state.", "Dy is calculated as trivalent, with its 4f electrons held in the core, so their moment and levels are left out. Its PAW file is pslibrary's, regenerated with an added f projector that was set by agreement with VASP.", "The ground state's values with spin–orbit coupling are our DFT code's without it, plus the changes that VASP finds in r²SCAN, since our DFT code can't add it with our PAW files that hold 4f electrons in the core."], "caution": "The crystal's structure or ground state is in some doubt; see the notes after the results.", "structure": {"cell": {"a": 4.764, "c": 7.505}, "sites": [["Dy", "2a", 0, 0, 0], ["Ag", "2b", "1/3", "2/3", 0.1803], ["Pb", "2b", "1/3", "2/3", 0.7806]], "relaxed_in": "r²SCAN", "starting_structure": "a calculated one from the Materials Project"}, "values": {"band_gap_eV": 0.0}, "ground_state": {"method": "r²SCAN", "program": "our DFT code", "energy_above_hull_meV_per_atom": 0, "band_gap_eV": 0.0, "band_gap_with_spin_orbit_eV": 0.0, "magnetic_order_without_4f_moments": "none"}, "notes_on_the_results": {"notes": ["The remaining notes are on the crystal's structure and ground state.", "Learned potentials relaxed some other structures of this formula and put them higher, and DFT didn't calculate them, so one may still be lower."]}, "run_times": {"this_property": ["Our DFT code, HSE06 single point with band energies (6 atoms, 144 k-points, bands at 2 k-points): 54 s on 16 vCPUs (AMD EPYC)."]}}